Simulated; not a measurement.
{"formula": "Cu4FeGe2S7", "space_group": "C2", "property": "phonon spectrum", "method": {"name": "harmonic phonons by finite displacements in r²SCAN", "program": "The DFT code for the forces and phonopy 4.13 for the interpolation, with our own scripts for the force constants and sums", "known_error": "In our tests of r²SCAN on magnetic insulators, mostly with a U, the highest optical frequency at Γ, without any longitudinal shift, was typically 1% from the measured one and at worst 35% (17 crystals), and the entropy, which lacks the spins' part, up to 22% too low (4)."}, "notes": ["The force constants are from frozen waves at 8 distinct wavevectors, on a superlattice that is at least 10 Å across.", "Its magnetic state has less symmetry than its space group, as has any distortion that comes with it, which can split modes, and where it makes two kinds of one named point, the softer is listed.", "The LO–TO splitting is from Born charges and ε∞ found by perturbation theory with PBEsol+U, on the crystal as relaxed in PBEsol+U, with a U of 3.5 eV on Fe, so the longitudinal modes and the highest frequency are less sure than the rest.", "The optical frequencies at Γ are without the shift of the longitudinal modes.", "The sums over the modes are given whether or not the crystal survives to each temperature, and leave out anharmonicity, thermal expansion and the spins' part.", "An instability between the calculated wavevectors could be missed, as could a weak one to a uniform strain.", "The Debye temperature is that of a Debye spectrum with the same mean frequency, and can lie far from the usual one, which rests on the sound waves.", "The dispersion's lines are in the reciprocal axes of the conventional cell, and run from Γ up to the wave that doubles the primitive cell. A point with * is interpolated, which is least sure for the lowest branches, and can make a real mode imaginary. At ζ = 0 the longitudinal modes have their shift for that direction. The moments make some equivalent directions unlike. Each line is only one of those, and its indices don't say which.", "Wavevectors q are in the reciprocal axes of the conventional cell.", "The remaining notes are on the crystal's structure and ground state.", "r²SCAN can choose the wrong magnetic order, or give one to a crystal that really has none."], "caution": "The crystal's structure or ground state is in some doubt; see the notes after the results.", "structure": {"cell": {"a": 11.708, "b": 5.315, "c": 8.343, "beta": 98.55}, "sites": [["Cu", "4c", 0.1422, 0, 0.4335], ["Cu", "4c", 0.2118, 0.5029, 0.1429], ["Fe", "2a", 0, 0.0105, 0], ["Ge", "4c", 0.0754, 0.5195, 0.7167], ["S", "2b", 0, 0.2617, 0.5], ["S", "4c", 0.0705, 0.7556, 0.2168], ["S", "4c", 0.1445, 0.2593, 0.9229], ["S", "4c", 0.2171, 0.7508, 0.6444]], "relaxed_in": "r²SCAN", "starting_structure": "a calculated one from the Open Quantum Materials Database"}, "values": {"has_imaginary_modes": false, "highest_frequency_cm-1": 399, "optical_frequencies_at_gamma_cm-1": [74, 76, 81, 85, 89, 99, 101, 104, 111, 113, 115, 117, 156, 160, 165, 167, 177, 180, 257, 260, 261, 276, 280, 285, 288, 292, 294, 299, 308, 313, 315, 318, 320, 333, 346, 360, 367, 385, 391], "highest_longitudinal_frequency_at_gamma_cm-1": 394, "frequencies_at_zone_boundary_cm-1": {"q = (0, 0, 1/2)": [45, 51, 59, 60, 78, 84, 87, 89, 93, 102, 104, 105, 110, 114, 120, 125, 162, 163, 170, 179, 185, 256, 260, 266, 278, 279, 281, 285, 292, 293, 307, 308, 316, 318, 322, 324, 340, 346, 358, 369, 387, 392], "q = (1, 0, 1/2)": [61, 68, 75, 75, 80, 82, 84, 87, 95, 98, 103, 103, 112, 116, 136, 137, 148, 158, 171, 181, 189, 256, 261, 265, 273, 278, 282, 284, 289, 294, 299, 305, 312, 316, 320, 322, 340, 340, 359, 374, 389, 399], "q = (1/2, 1/2, 1/2)": [64, 68, 70, 72, 73, 76, 81, 84, 94, 96, 97, 104, 110, 116, 144, 152, 156, 162, 176, 177, 179, 250, 262, 266, 270, 278, 285, 289, 290, 292, 298, 310, 314, 317, 322, 325, 329, 346, 359, 374, 389, 392], "q = (1, 0, 0)": [66, 68, 73, 76, 78, 81, 82, 90, 94, 101, 102, 104, 114, 117, 121, 132, 164, 165, 168, 180, 182, 257, 258, 265, 277, 280, 280, 283, 286, 296, 299, 309, 313, 318, 318, 322, 332, 342, 362, 372, 393, 397], "q = (1/2, 1/2, 0)": [66, 69, 72, 72, 76, 77, 80, 88, 90, 97, 102, 105, 106, 117, 139, 146, 156, 164, 167, 178, 187, 252, 260, 266, 272, 275, 280, 285, 292, 296, 297, 309, 315, 318, 321, 323, 339, 342, 356, 376, 389, 392]}, "dispersion_cm-1": {"(ζ, 0, 0)": {"ζ = 0": [0, 0, 0, 74, 76, 81, 85, 89, 99, 101, 104, 111, 113, 115, 117, 156, 160, 165, 167, 177, 180, 258, 260, 262, 277, 280, 286, 288, 292, 294, 299, 308, 315, 318, 318, 321, 333, 347, 360, 371, 391, 391], "ζ = 1/2*": [38, 45, 71, 73, 79, 81, 83, 87, 96, 100, 101, 106, 108, 115, 118, 150, 161, 165, 168, 179, 181, 257, 259, 263, 278, 281, 282, 285, 290, 293, 300, 309, 312, 317, 320, 322, 332, 345, 361, 371, 392, 394], "ζ = 1": [66, 68, 73, 76, 78, 81, 82, 90, 94, 101, 102, 104, 114, 117, 121, 132, 164, 165, 168, 180, 182, 257, 258, 265, 277, 280, 280, 283, 286, 296, 299, 309, 313, 318, 318, 322, 332, 342, 362, 372, 393, 397]}, "(0, ζ, 0)": {"ζ = 0": [0, 0, 0, 74, 76, 81, 85, 89, 99, 101, 104, 111, 113, 115, 117, 156, 160, 165, 167, 177, 180, 257, 261, 264, 276, 280, 285, 288, 294, 294, 299, 308, 313, 315, 320, 322, 333, 347, 367, 368, 385, 393], "ζ = 1/2*": [68, 69, 71, 76, 77, 78, 85, 86, 91, 96, 98, 104, 105, 116, 135, 151, 154, 164, 166, 179, 186, 252, 260, 267, 273, 273, 282, 282, 294, 294, 302, 310, 312, 313, 321, 323, 339, 345, 356, 376, 389, 391], "ζ = 1": [66, 68, 73, 76, 78, 81, 82, 90, 94, 101, 102, 104, 114, 117, 121, 132, 164, 165, 168, 180, 182, 257, 258, 265, 277, 280, 280, 283, 286, 296, 299, 309, 313, 318, 318, 322, 332, 342, 362, 372, 393, 397]}, "(0, 0, ζ)": {"ζ = 0": [0, 0, 0, 74, 76, 81, 85, 89, 99, 101, 104, 111, 113, 115, 117, 156, 160, 165, 167, 177, 180, 257, 260, 267, 277, 280, 286, 288, 292, 294, 299, 309, 313, 315, 318, 322, 344, 347, 360, 368, 387, 391], "ζ = 1/4*": [26, 33, 53, 65, 75, 79, 84, 89, 95, 102, 103, 109, 111, 115, 121, 140, 161, 165, 169, 180, 182, 256, 260, 266, 276, 280, 283, 288, 291, 292, 304, 310, 314, 316, 320, 323, 343, 346, 358, 369, 387, 391], "ζ = 1/2": [45, 51, 59, 60, 78, 84, 87, 89, 93, 102, 104, 105, 110, 114, 120, 125, 162, 163, 170, 179, 185, 256, 260, 266, 278, 279, 281, 285, 292, 293, 307, 308, 316, 318, 322, 324, 340, 346, 358, 369, 387, 392]}}, "density_of_states": {"bin_width_cm-1": 20, "percent_of_modes": [0, 0, 2, 11, 11, 9, 2, 4, 7, 3, 0, 0, 3, 9, 11, 9, 6, 3, 4, 5]}, "mean_frequency_cm-1": 212, "mean_frequency_by_element_cm-1": {"Cu": 120, "Fe": 177, "Ge": 196, "S": 274}, "debye_temperature_of_the_mean_frequency_K": 406, "widest_gap_cm-1": 61, "branch_groups": [{"branches": 21, "range_cm-1": [0, 189], "kinetic_energy_percent": {"Cu": 52, "Ge": 20, "S": 18, "Fe": 10}}, {"branches": 17, "range_cm-1": [250, 347], "kinetic_energy_percent": {"S": 85}}, {"branches": 2, "range_cm-1": [356, 376], "kinetic_energy_percent": {"S": 72, "Ge": 28}}, {"branches": 2, "range_cm-1": [385, 399], "kinetic_energy_percent": {"S": 71, "Ge": 29}}], "zero_point_energy_meV_per_atom": 39.4, "vibrational_free_energy_meV_per_atom": {"50 K": 39, "100 K": 36, "200 K": 19, "298 K": -7, "600 K": -129, "1000 K": -349}, "vibrational_entropy_J_per_K_mol_atoms": {"50 K": 3.2, "100 K": 9.7, "200 K": 21.3, "298 K": 29.8, "600 K": 46.3, "1000 K": 58.8}, "isochoric_heat_capacity_J_per_K_mol_atoms": {"50 K": 6.2, "100 K": 13.0, "200 K": 20.1, "298 K": 22.5, "600 K": 24.3, "1000 K": 24.7}, "isochoric_specific_heat_at_298_K_J_per_g_K": 0.463, "mean_on_site_force_constant_N_per_m": {"Cu": 68, "Fe": 130, "Ge": 218, "S": 156}, "rms_displacement_along_one_axis_at_298_K_Å": {"Cu": 0.119, "Fe": 0.099, "Ge": 0.087, "S": 0.092}, "rms_displacement_along_one_axis_at_0_K_Å": {"Cu": 0.052, "Fe": 0.047, "Ge": 0.041, "S": 0.05}, "rms_displacement_by_axis_at_298_K_Å": {"Cu": {"a": 0.12, "b": 0.119, "c": 0.118}, "Fe": {"a": 0.103, "b": 0.095, "c": 0.096}, "Ge": {"a": 0.086, "b": 0.087, "c": 0.086}, "S": {"a": 0.091, "b": 0.092, "c": 0.093}}}, "ground_state": {"method": "r²SCAN", "program": "dft", "energy_above_hull_meV_per_atom": 0, "magnetic_order": "antiferromagnetic"}, "notes_on_the_results": {"notes": ["The zone's boundary is listed only where a wave doubles the cell. The softest mode there has 52% of its kinetic energy on Cu, 27% on S and 21% on Ge, and moves the atoms mostly along a. Cu moves furthest.", "The forces are those of its calculated antiferromagnetic order at 0 K.", "The remaining notes are on the crystal's structure and ground state.", "Without a U, the gap in r²SCAN of a compound with moments on an open d shell can be several times too narrow."]}, "run_times": {"this_property": ["r²SCAN single point, 379 runs (spin-polarised): from 2.9 min (28 atoms, 160 k-points) to 21 min (56 atoms, 80 k-points) on 16 vCPUs, summing to 37 h.", "PBEsol+U single point, 4 runs (28 atoms, spin-polarised): from 15 s (18 k-points) to 56 s (90 k-points) on 16 vCPUs (AMD EPYC), summing to 2.4 min.", "PBEsol+U search for the lowest filling of the orbitals (28 atoms, 6 k-points, spin-polarised, light settings): 40 s on 4 vCPUs (AMD EPYC).", "PBEsol+U relaxation (28 atoms, 40 k-points, spin-polarised, 6 steps): 95 s on 16 vCPUs (AMD EPYC).", "PBEsol+U single point with band energies, 2 runs (28 atoms, 90 k-points, spin-polarised): 92 s (bands at 22 k-points) and 3.1 min (bands at 169 k-points) on 16 vCPUs.", "PBEsol+U DFPT permittivity and Born charges with their ground state (28 atoms, 90 k-points, spin-polarised): 72 min on 32 vCPUs (Intel Xeon).", "phonopy, phonon spectrum and thermal properties from given force constants (14 atoms): 15 s on 4 vCPUs (Intel Xeon).", "phonopy, phonon density of states from given force constants (14 atoms): 6 s on 4 vCPUs (Intel Xeon).", "phonopy, phonon dispersion from given force constants (14 atoms): 1 s on 4 vCPUs (Intel Xeon).", "Together these used 632 vCPU-hours."]}}